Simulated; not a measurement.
{"series": "Capture at the levels of Y_Hf–Y_Zr in Hf₀.₅Zr₀.₅O₂ in hafnia's polar orthorhombic form, with Hf and Zr in alternate (001) planes", "what_changes": "the charge", "about": "These values are gathered from the members' own records, and the series may have further members that aren't given here. A pair of members is compared in the methods that have both. The methods disagree on it if two put it in opposite orders, each by more than any stated margin, and it's otherwise too close to tell if one is within that margin. Signs are counted likewise. A percentage is null where the mean size is within the margin. Agreement between methods doesn't show that they're right.", "quantities": [{"quantity": "the level above the valence band, in eV", "methods_and_checks": ["DFT, in supercells of 120 to 224 sites, with the screened hybrid HSE06, r²SCAN with 1/ε∞ of exact exchange (DD-r²SCAN), the middle-range hybrid HISS and plain r²SCAN. Each has its own band edges and its own curves, along the line between the two charges' minima. A small v is a vacancy. HSE06's levels passed their lab check, missing 55 measured ones, mostly in Si, Ge and GaN, by 0.13 eV on average (10% of the gap), while HISS's and r²SCAN's failed it. HSE06's differences within a host missed by 0.14 eV, nearly their own mean size, its only three in oxides were about 0.4 eV too shallow, and no gate oxide or silicon nitride was checked."], "members": [{"member": "(+2/+1)", "note": "+1 is never the stable charge. Its own record has further notes. It's outside the gap in r²SCAN. The search for starts, in HSE06 or r²SCAN, met a state well under its own lowest Y_Hf–Y_Zr(+2), at this charge or another, in which the host had rearranged further or another defect had formed. That state wasn't taken as a start. The search for starts, in HSE06 or r²SCAN, met a state well under its own lowest Y_Hf–Y_Zr(+1), at this charge or another, in which the host had rearranged further or another defect had formed. That state wasn't taken as a start.", "DD-r²SCAN": 0.86, "HISS": 0.97, "r²SCAN": -0.09}, {"member": "(0/-1)", "note": "-1 is never the stable charge. Its own record has further notes. Its 0 is a form that was reached from a neighbouring charge, 0.24 eV (4% of the gap) under the search's, and other members may have such a form uncounted.", "HSE06": 1.38, "DD-r²SCAN": 1.52, "HISS": 1.9, "r²SCAN": 0.27}, {"member": "(-1/-2)", "note": "-1 is never the stable charge. Its own record has further notes.", "HSE06": 0.75, "DD-r²SCAN": 1.14, "HISS": 1.24, "r²SCAN": 0.16}]}, {"quantity": "the mean of the two charges' relaxation energies, in eV", "methods_and_checks": ["DFT, in supercells of 120 to 224 sites, with the screened hybrid HSE06, r²SCAN with 1/ε∞ of exact exchange (DD-r²SCAN), the middle-range hybrid HISS and plain r²SCAN. Each has its own band edges and its own curves, along the line between the two charges' minima. A small v is a vacancy. These missed their lab check: 20 in HSE06, mostly in GaN, were too large by 0.17 eV on average (53% of their mean), as an offset and not a factor, though changes within a host were good to 28%."], "members": [{"member": "(+2/+1)", "note": "+1 is never the stable charge. Its own record has further notes. HSE06's, DD-r²SCAN's and r²SCAN's rest on an extended curve.", "HSE06": 1.12, "DD-r²SCAN": 1.24, "HISS": 1.38, "r²SCAN": 0.63}, {"member": "(0/-1)", "note": "-1 is never the stable charge. Its own record has further notes. Its 0 is a form that was reached from a neighbouring charge, 0.24 eV (4% of the gap) under the search's, and other members may have such a form uncounted. HSE06's, DD-r²SCAN's, HISS's and r²SCAN's rest on an extended curve.", "HSE06": 3.39, "DD-r²SCAN": 3.5, "HISS": 4.06}, {"member": "(-1/-2)", "note": "-1 is never the stable charge. Its own record has further notes. HSE06's, DD-r²SCAN's and r²SCAN's rest on an extended curve.", "HSE06": 1.17, "DD-r²SCAN": 1.25, "HISS": 1.36}]}, {"quantity": "the classical barrier to capturing an electron, in eV, where the level is in the gap and the curves give one under 2.5", "methods_and_checks": ["DFT, in supercells of 120 to 224 sites, with the screened hybrid HSE06, r²SCAN with 1/ε∞ of exact exchange (DD-r²SCAN), the middle-range hybrid HISS and plain r²SCAN. Each has its own band edges and its own curves, along the line between the two charges' minima. A small v is a vacancy. These missed their lab check: half of 16 in HSE06 were 0.12 to 2.3 eV where the measured activation energy is under 0.09, so a high one doesn't show that the real capture is slow."], "members": [{"member": "(+2/+1)", "note": "+1 is never the stable charge. Its own record has further notes. HSE06's is over 2.5."}, {"member": "(0/-1)", "note": "-1 is never the stable charge. Its own record has further notes. Its 0 is a form that was reached from a neighbouring charge, 0.24 eV (4% of the gap) under the search's, and other members may have such a form uncounted. HSE06's and HISS's rest on an extended curve.", "HSE06": 0.0, "HISS": 0.0}, {"member": "(-1/-2)", "note": "-1 is never the stable charge. Its own record has further notes."}]}, {"quantity": "the classical barrier to capturing a hole, in eV, where the level is in the gap and the curves give one under 2.5", "methods_and_checks": ["DFT, in supercells of 120 to 224 sites, with the screened hybrid HSE06, r²SCAN with 1/ε∞ of exact exchange (DD-r²SCAN), the middle-range hybrid HISS and plain r²SCAN. Each has its own band edges and its own curves, along the line between the two charges' minima. A small v is a vacancy. These missed their lab check: half of 16 in HSE06 were 0.12 to 2.3 eV where the measured activation energy is under 0.09, so a high one doesn't show that the real capture is slow."], "members": [{"member": "(+2/+1)", "note": "+1 is never the stable charge. Its own record has further notes. DD-r²SCAN's rests on an extended curve.", "HSE06": 0.09, "DD-r²SCAN": 0.02, "HISS": 0.03}, {"member": "(0/-1)", "note": "-1 is never the stable charge. Its own record has further notes. Its 0 is a form that was reached from a neighbouring charge, 0.24 eV (4% of the gap) under the search's, and other members may have such a form uncounted. r²SCAN's rests on an extended curve."}, {"member": "(-1/-2)", "note": "-1 is never the stable charge. Its own record has further notes. HSE06's, DD-r²SCAN's, HISS's and r²SCAN's rest on an extended curve.", "HSE06": 0.02, "DD-r²SCAN": 0.0, "HISS": 0.0, "r²SCAN": 0.08}]}]}